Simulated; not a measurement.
{"formula": "Ag2CdSiTe2Se2", "space_group": "C2", "property": "point defect", "of": {"defect": "interstitial H"}, "method": {"name": "r²SCAN+rVV10 supercell at one k-point, searched from several starting structures in PBEsol, corrected for its size, and set against HSE06's band edges", "program": "VASP 6.6.1, with our DFT code for the band edges and the permittivity, and pydefect 0.10.1 for the correction", "known_error": "Hydrogen's levels were 0.07 eV from measured ones on average in eight semiconductors; formation energies were 0.5 eV off for Schottky and Frenkel pairs, nearly all in halides, and a like calculation of neutral oxygen vacancies was 0.8 eV off."}, "notes": ["Charges from +1 to −1 were calculated, in a supercell of 48 atoms whose images lie 11.4 Å apart. There, at one mean-value k-point, away from Γ, VASP relaxed twelve defect structures with PBEsol, and then, with r²SCAN+rVV10, the best at each charge that the defect held. A relaxation stops, often at its first step in the second functional, once it is predicted to gain under 4 meV more in the first or 8 meV in the second, and that gain is counted. One that runs out of steps may have up to 50 meV left. The size correction (after Kumagai and Oba) uses a static permittivity of 10.2 to 11.5 by axis.", "H₂ is taken as no richer than at 1000 K and 1 bar, and all else is at 0 K.", "Only its likeliest places were calculated, so a lower one may have been missed. Only the nearest neighbours are listed, so longer bonds may be left out.", "The remaining notes are on the crystal's structure and ground state.", "r²SCAN+rVV10 puts Cu's and Ag's filled d levels too high, so such a compound's gap is typically 0.6 to 1.1 eV too narrow, and can close.", "With spin–orbit coupling a gap in r²SCAN+rVV10 is usually too narrow, so it needn't be nearer the real one than the gap without."], "values": {"host_band_gap_eV": 1.33, "stable_charges": [1, -1], "transition_levels": [{"charges": "+1/-1", "above_valence_band_eV": 0.67, "below_conduction_band_eV": 0.66}], "formation_energy_with_fermi_level_at_valence_band_top_eV": {"+1": 0.92, "-1": 2.25}, "formation_energy_with_fermi_level_in_mid_gap_eV": 1.58, "growth_for_these_energies": {"favours_the_defect": "most", "chemical_potentials_from_elements_at_0_K_eV": {"H": -0.71}, "in_equilibrium_with": ["H₂ gas at 1000 K and 1 bar"]}}, "structure": {"cell": {"a": 13.541, "b": 6.044, "c": 6.004, "beta": 114.75}, "sites": [["Ag", "4c", 0.2487, 0, 0.2842], ["Cd", "2a", 0, 0.533, 0], ["Si", "2b", 0, 0.051, 0.5], ["Te", "4c", 0.1277, 0.8039, 0.8387], ["Se", "4c", 0.1102, 0.253, 0.3738]], "relaxed_in": "r²SCAN+rVV10", "starting_structure": "a calculated one from the Open Quantum Materials Database"}, "ground_state": {"method": "r²SCAN+rVV10", "program": "our DFT code", "energy_above_hull_meV_per_atom": 60, "magnetic_order": "none"}, "notes_on_the_results": {"notes": ["Aligned by the mean electrostatic potential, HSE06's valence-band top lies 0.34 eV below r²SCAN+rVV10's, and its conduction-band bottom 0.20 eV above r²SCAN+rVV10's, whose gap is 0.79 eV with the supercell's settings. These values leave out spin–orbit coupling, which narrows the ground state's gap by 0.11 eV. Unless it is said below, a deep level stays put while those edges move, so its depth changes by that edge's shift.", "The level (+1/−1) takes more than one electron at once (negative U), and there the charge 0 lies 0.11 eV higher with its hole self-trapped (and its self-interaction taken out).", "At a charge of +1, it has 1 Se at 1.54 Å. At a charge of −1, it has 1 Si at 1.50 Å, and one Si atom has moved 0.9 Å towards it.", "The following capture's numbers are only for information, and aren't settled, since one of its two states is never stable. At a charge of 0 the defect can capture an electron from the conduction-band bottom, which frees 0.78 eV. The atoms then move, by 8.5 amu^½ Å in mass-weighted distance, and give 0.25 eV to phonons, so the emission peaks at 0.53 eV. Of that relaxation, 0.08 eV is the correction for the cell's size, mostly for the ions' polarisation beyond it. The motion and its forces are only those within the cell. By the forces that set off that motion, the phonons' mean energy is 15 meV, and so the Huang–Rhys factor is 16. That makes the band 0.14 eV wide at half its height in the cold, and 0.27 eV at 300 K. The two states' parabolas cross 0.28 eV up, which is the classical barrier to capture without light. Any error in HSE06's gap passes into these energies. This capture is at the level (0/−1), 0.55 eV above the valence-band top and 0.78 eV below the conduction-band bottom. That isn't among the levels above, since the state at a charge of 0 misses being stable by 0.11 eV where it comes nearest. In that state the hole traps itself. 34% of its orbital is on one Te, with 18% on one Ag, 7% on one Se and 7% on another Te, up to 4.4 Å away. The first Te's 2 bonds to Ag, of 2.67 to 2.70 Å, change by between −0.02 and +0.07 Å, and its bond to Cd, of 2.74 Å, hardly changes. The Te moves 0.18 Å relative to those neighbours.", "With the Fermi level at the valence-band top, the formation energy is 1.70 eV at a charge of 0. By these runs that charge is never stable."]}, "run_times": {"this_property": ["Our DFT code, r²SCAN single point, 2 runs (8 atoms): 10 s (48 k-points) and 22 s (200 k-points) on 4 vCPUs.", "Our DFT code, r²SCAN single point with band energies, 3 runs (8 atoms, 96 k-points): from 16 s (bands at 17 k-points) to 44 s (bands at 180 k-points) on 4 vCPUs, summing to 96 s.", "Our DFT code, HSE06 single point with band energies (8 atoms, 75 k-points, bands at 2 k-points): 2.4 min on 16 vCPUs (AMD EPYC).", "Our DFT code, HSE06 single point (8 atoms, 75 k-points): 1.8 min on 16 vCPUs (AMD EPYC).", "Our DFT code, r²SCAN single point with band energies (8 atoms, 100 k-points, bands at 4 k-points): 16 s on 4 vCPUs (AMD EPYC).", "Our DFT code, r²SCAN DFPT Γ-point phonons, permittivity and Born charges with their ground state (8 atoms, 96 k-points, 648-point k-mesh for the density and further k-points of its own for the field's response): 3.2 min on 16 vCPUs (AMD EPYC).", "pydefect, finite-size charge corrections, 15 runs: 2 s each on 4 vCPUs (AMD EPYC), summing to 30 s.", "Its runs, timed or not, include those on the perfect crystal, and any on an element, but not those behind its hull of competing phases."]}}